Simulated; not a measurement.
{"formula": "NaSrAuSe2", "space_group": "P2/c", "property": "refractive index and optical absorption", "method": {"name": "r²SCAN+rVV10 by independent particles, moved to HSE06's gap, without excitons, local fields, phonons or spin–orbit coupling", "program": "dft", "known_error": "In our tests on 54 crystals with direct gaps over 1.2 eV, it missed the refractive index measured below the gap by 3% on average, while Abbe numbers were about a quarter too high, and absorption near the edge was often only half the measured."}, "notes": ["If p, d or f levels of Au form a band edge, spin–orbit coupling mixes them, which can shrink the spread between polarisations.", "The onsets share the error of HSE06's gap. In our tests on 150 semiconductors to which it gave 1 to 4 eV, HSE06 missed the measured gap by 0.3 eV on average, and was up to about 1 eV too narrow in ionic ones.", "Coordinates of k are in the reciprocal axes of the conventional cell.", "The remaining notes are on the crystal's structure and ground state.", "The gap in r²SCAN+rVV10 is typically 20 to 30% too narrow, by our tests.", "With spin–orbit coupling a gap in r²SCAN+rVV10 is usually too narrow, so it needn't be nearer the real one than the gap without."], "caution": "Some of these results are doubtful; see the notes after them.", "structure": {"cell": {"a": 7.238, "b": 4.809, "c": 7.946, "beta": 103.19}, "sites": [["Na", "2e", 0, 0.4721, 0.25], ["Sr", "2f", 0.5, 0.7992, 0.25], ["Au", "2a", 0, 0, 0], ["Se", "4g", 0.2807, 0.2903, 0.0393]], "relaxed_in": "r²SCAN+rVV10", "starting_structure": "a calculated one from the Alexandria database"}, "values": {"refractive_index_at_long_wavelengths": 2.32, "electronic_permittivity": 5.39, "refractive_index_at_589_nm": 2.47, "refractive_index_at_589_nm_by_polarisation": {"along c": 2.27, "along b": 2.5, "perpendicular to the bc plane": 2.62}, "birefringence_at_long_wavelengths": 0.293, "birefringence_at_589_nm": 0.358, "abbe_number": 12, "onset_of_direct_absorption_at_1_per_μm_eV": 3.39, "onset_above_band_gap_eV": 0.42, "onset_of_direct_absorption_at_10_per_μm_eV": 3.61, "direct_absorption_at_589_nm_per_μm": 0, "efficiency_of_an_ideal_solar_cell_0.5_μm_thick_by_direct_absorption_percent": 1.6}, "ground_state": {"method": "r²SCAN+rVV10", "program": "dft", "energy_above_hull_meV_per_atom": 30, "magnetic_order": "none"}, "notes_on_the_results": {"notes": ["Every transition is moved up by 0.51 eV, which makes the least direct gap 3.33 eV, as in HSE06. The band gap in HSE06 is 2.97 eV, and without phonons nothing is absorbed between the two.", "The transition across r²SCAN+rVV10's least direct gap, at the zone-boundary point k = (0.5, 0, 0), is allowed: its Kane energy 2|p|²/m is 1.02 eV, as a mean over polarisations.", "Some polarisation reaches 1 per μm at 3.37 eV, and at 3.46 eV all of them do, a spread of 0.09 eV. The first polarisation lies at 31° from a and the last along b, 90° apart.", "Up to 10 eV, the mean ε₂, smoothed by 0.1 eV, has a peak of 12 at 5.1 eV.", "Sunlight (AM1.5G) offers 2.0 mA/cm² above the band gap of 2.97 eV, of which a film 500 nm thick on a mirror, with no reflection at its front, absorbs 0.6 by direct transitions. With only the radiative loss of a perfect absorber with that gap, a film's efficiency would be 1.6%. With so indirect a gap a real film also absorbs with a phonon's help, as silicon does, and could be far more efficient.", "Spin–orbit coupling, which is left out, narrows the least direct gap by 0.15 eV, and may move the onsets by as much."]}, "run_times": {"this_property": ["HSE06 single point with band energies (10 atoms, 50 k-points, bands at 8 k-points): 14 s on 16 vCPUs (AMD EPYC).", "r²SCAN+rVV10 single point with independent-particle optics (10 atoms, 60 k-points, 30-point k-mesh for the optics, 129 bands, k·p interpolation between the k-points): 72 s on 4 vCPUs (Intel Xeon).", "r²SCAN+rVV10 single point with independent-particle optics (10 atoms, 60 k-points, 1 k-point for the optics, 32 empty bands): 50 s on 4 vCPUs (Intel Xeon).", "Together these used 12 vCPU-minutes."]}}